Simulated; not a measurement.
{"material": "amorphous As₁₄Te₈₆", "nominal_atomic_percent": {"As": 14.0, "Te": 86.0}, "how_its_cells_were_made": "A learned potential (a NEP) cooled 6 melts of about 100 atoms (starting temperature 1200 K) at 0.7 to 2.1 K/ps, under 0.3 GPa, and another, PET-MAD, annealed them. VASP, in r²SCAN+rVV10 without spin, then relaxed each glass's atoms and volume at 0 K. The melts were cooled under a load, which was chosen to bring six trial glasses near their measured densities. So fast a quench leaves more disorder than a real glass has, and the composition may really crystallise or unmix.", "cell": "Number 5 of 6. One cell's values scatter about the glass's.", "atoms_in_the_cell": {"As": 14, "Te": 86}, "structure": {"method": "A learned potential's quench, last relaxed in r²SCAN+rVV10 by our DFT code.", "cubic_cell_side_angstrom": 15.325, "positions_angstrom": {"As": [[8.07, 7.22, 11.35], [4.79, 1.57, 10.52], [15.09, 7.97, 7.48], [0.19, 4.71, 1.19], [11.59, 6.42, 8.93], [14.05, 13.42, 5.51], [14.9, 5.58, 8.02], [0.1, 0.39, 2.38], [12.13, 0.04, 14.72], [8.63, 9.64, 11.49], [7.17, 11.22, 4.04], [9.38, 9.71, 9.08], [8.4, 1.96, 12.98], [1.35, 10.23, 13.42]], "Te": [[5.46, 7.97, 10.98], [1.29, 14.41, 14.27], [5.11, 8.61, 14.49], [12.91, 8.65, 8.83], [3.22, 3.75, 10.6], [13.02, 14.98, 8.79], [7.43, 3.67, 11.18], [2.38, 7.74, 13.8], [14.24, 2.62, 9.56], [11.58, 10.93, 14.3], [6.03, 1.39, 8.21], [8.31, 8.24, 4.02], [4.18, 1.16, 6.16], [7.08, 3.01, 2.11], [8.12, 6.45, 13.9], [9.13, 7.13, 8.25], [3.36, 3.58, 15.04], [8.19, 8.78, 0.09], [6.59, 0.23, 2.2], [1.75, 4.6, 6.96], [12.21, 15.28, 4.11], [3.8, 9.54, 2.33], [14.54, 9.07, 1.08], [3.3, 14.49, 0.84], [12.71, 3.27, 7.17], [8.87, 5.97, 2.5], [15.17, 11.17, 6.93], [0.73, 13.52, 3.79], [6.88, 11.71, 1.48], [14.33, 14.5, 11.32], [1.06, 4.13, 3.63], [2.4, 7.65, 5.74], [13.28, 5.87, 2.0], [2.51, 1.5, 2.33], [4.36, 5.49, 1.44], [5.64, 7.84, 4.62], [10.96, 8.98, 0.87], [7.36, 12.93, 8.03], [5.32, 10.68, 10.88], [3.8, 8.09, 8.12], [5.0, 12.58, 4.05], [9.58, 3.37, 14.87], [1.99, 10.06, 4.42], [11.19, 5.99, 11.54], [11.12, 1.19, 6.4], [4.59, 4.86, 12.77], [14.7, 8.41, 13.58], [6.17, 1.1, 14.07], [12.25, 6.25, 14.72], [0.76, 11.29, 0.42], [11.44, 3.18, 11.31], [6.64, 14.27, 12.44], [14.53, 11.78, 11.16], [1.89, 1.37, 12.75], [14.21, 7.41, 5.01], [13.23, 11.32, 4.09], [11.16, 13.99, 12.62], [7.94, 3.79, 6.13], [9.24, 13.06, 4.45], [1.24, 8.12, 10.93], [9.93, 0.81, 0.58], [11.54, 7.5, 5.29], [4.73, 11.15, 13.67], [7.68, 0.05, 4.73], [1.25, 11.6, 9.3], [14.3, 2.55, 0.27], [5.88, 6.52, 7.15], [5.73, 3.83, 4.39], [14.39, 2.08, 4.14], [12.01, 12.5, 8.22], [9.62, 12.76, 9.65], [2.72, 15.19, 10.46], [10.04, 4.29, 4.37], [2.77, 14.34, 7.32], [1.4, 2.12, 8.28], [11.21, 9.41, 11.96], [9.7, 12.83, 1.64], [4.38, 12.15, 6.78], [11.01, 10.33, 5.42], [8.75, 12.84, 13.59], [13.87, 4.22, 13.45], [0.1, 5.57, 10.62], [12.58, 13.47, 1.19], [2.16, 7.35, 1.58], [7.27, 10.13, 7.61], [9.44, 2.88, 9.38]]}}, "density": {"method": "The volume that VASP's r²SCAN+rVV10 gave after the learned potential's quench.", "known_error": "It was about 4% under the measured density in 32 chalcogenide glasses and films.", "g_per_cm3": 5.55}, "thermal_conductivity": {"method": "Calculated by the harmonic theory of Allen and Feldman, in r²SCAN+rVV10 without spin, by our plane-wave PAW DFT code. That relaxed the cell's atoms again at its volume, to 0.003 eV/Å, and found its force constants by perturbation theory, at 300 eV and Γ. They were interpolated to 4×4×4 wavevectors, with the long-ranged forces of the Born charges. A mode's diffusivity sums its couplings to the others by the heat flux, and we gave that sum's delta function a Gaussian's standard deviation of 0.25 meV, which is four spacings of the lower half of the modes. The modes have Bose–Einstein statistics, and the structure is frozen at every temperature. Anharmonicity, the long free paths of sound waves, any electrons' heat and a film's interfaces are left out.", "known_error": "It usually reads low, and it failed its check on changes. For about 35 chalcogenide glasses and films at room temperature, it gave a median of about 0.75 of the measured value, and 0.6 to 1.15 for eight in ten. Most bulk selenides read about 0.7, as did Ge₂Sb₂Te₅, the best-measured film, while one laboratory's films and two Te-rich glasses mostly read high. It followed the changes among bulk Ge–Ga–Se glasses, but among like tellurides it did worse than assuming none. Other temperatures are unchecked, and many such glasses soften or crystallise below 600 K.", "at_300_k_w_per_m_k": 0.125, "along_x_y_and_z_at_300_k_w_per_m_k": [0.116, 0.129, 0.13], "by_temperature_w_per_m_k": {"100 K": 0.119, "150 K": 0.122, "200 K": 0.124, "250 K": 0.124, "300 K": 0.125, "400 K": 0.125, "500 K": 0.125, "600 K": 0.126}}, "dielectric_response": {"method": "Perturbation theory in r²SCAN+rVV10 by our DFT code, on one shifted k-point, with the ions' part from the harmonic modes at Γ. One soft mode can dominate that part in a cell.", "known_error": "These weren't checked against measurements, and defect levels in a quenched cell's gap can inflate them. In 99 chalcogenide cells the electronic constant was a median 6% above that of a method in VASP, and the static one 9%. In this cell, the program warned that the k-points may be too few for this response.", "electronic_dielectric_constant": 19.8, "static_dielectric_constant": 38.0, "mean_born_charges_e": {"As": 1.39, "Te": -0.23}}, "notes_on_the_results": {"remarks": ["2 of the 6 melts showed Bragg peaks at first, and ended amorphous only when cooled again, faster."]}, "run_times": ["r²SCAN+rVV10 relaxation, perturbation theory with a field and Allen–Feldman sums in our DFT code (100 atoms): 3,669 s on 16 vCPUs (AMD EPYC)."]}